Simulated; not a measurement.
{"formula": "NiPd2Pt9", "space_group": "P4/mmm", "property": "band gap", "method": {"name": "HSE06, without phonons or spin–orbit coupling", "program": "dft", "known_error": "In our tests HSE06 closed several narrow gaps, of up to 0.3 eV, and an optical one of 0.75 eV. A zero can also be false where the real crystal has a lower symmetry."}, "notes": ["The remaining notes are on the crystal's structure and ground state.", "r²SCAN can give a metal moments that are too large, or that the real one lacks, and can choose the wrong order."], "structure": {"cell": {"a": 3.901, "c": 11.739}, "sites": [["Ni", "1a", 0, 0, 0], ["Pd", "2g", 0, 0, 0.3302], ["Pt", "1c", 0.5, 0.5, 0], ["Pt", "2e", 0, 0.5, 0.5], ["Pt", "2h", 0.5, 0.5, 0.3298], ["Pt", "4i", 0, 0.5, 0.1595]], "relaxed_in": "r²SCAN", "starting_structure": "a calculated one from the Alexandria database"}, "values": {"band_gap_eV": 0.0}, "ground_state": {"method": "r²SCAN", "program": "dft", "energy_above_hull_meV_per_atom": 1, "band_gap_eV": 0.0, "band_gap_with_spin_orbit_eV": 0.0, "magnetic_order": "ferromagnetic"}, "notes_on_the_results": {"notes": ["Neither spin has a gap at the Fermi level in HSE06."]}, "run_times": {"this_property": ["HSE06 single point with band energies (12 atoms, 147 k-points, bands at 12 k-points, spin-polarised): 20 min on 16 vCPUs (AMD EPYC).", "HSE06 single point (12 atoms, 147 k-points, spin-polarised): 3.4 min on 16 vCPUs (AMD EPYC).", "Together these used 6.3 vCPU-hours."]}}